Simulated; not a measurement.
{"formula": "TaCuAu2", "space_group": "P4/mmm", "property": "relaxed structure and formation energy", "method": {"name": "r²SCAN", "program": "our DFT code", "known_error": "On alloys and other crystals with few anions or none in our tests, it missed measured formation enthalpies by 0.05 eV per atom and volumes by 1.5% on average. Its competing phases and elements may have used any of our builds. Put on one zero, their energies agreed within 0.13 meV per atom in nine of ten, but about one magnetic run in fifty ended in another state."}, "notes": ["A learned potential took the relaxation's first steps, and DFT finished it. No distortion of lower symmetry was looked for, except any that an order of spins or orbitals brings, so the crystal may be unstable against one.", "The values with spin–orbit coupling rest on a further run, with no atom moved. All the others leave it out. In our tests on six compounds, our DFT code and VASP differed by 0.01 eV per atom on average in the coupling's effect on the formation energy.", "The hull is built from a list of measured and predicted phases of these elements, in the same method. Most of those were relaxed by a learned potential and then loosely by DFT, which in a few left the potential's cell as it was.", "In our tests the cohesive energies of 22 transition metals missed by 0.4 eV per atom on average, and a compound carries its elements' errors in proportion.", "The states at the Fermi level are averaged over about 0.1 eV.", "The formation energy is relative to bcc Ta, fcc Cu and fcc Au.", "Our list of phases has no other structure of this formula, so none was compared."], "values": {"formation_energy_eV_per_atom": -0.055, "energy_above_hull_meV_per_atom": 47, "cohesive_energy_eV_per_atom": 4.73, "band_gap_eV": 0.0, "states_at_fermi_level_per_eV_per_atom": 0.48, "unenhanced_sommerfeld_coefficient_mJ_per_K2_per_mol_of_atoms": 1.14, "density_g_per_cm3": 16.68, "volume_Å3_per_atom": 15.89, "magnetic_order": "none", "formation_energy_with_spin_orbit_eV_per_atom": -0.079, "band_gap_with_spin_orbit_eV": 0.0, "states_at_fermi_level_with_spin_orbit_per_eV_per_atom": 0.48, "dimensions_of_bonding": 3, "is_polar": false, "nearest_neighbours_Å": {"Cu–Au": 2.69, "Ta–Au": 2.87}, "neighbours": {"Ta": "8 Au at 2.87 Å and 4 Ta at 2.93 Å [cuboctahedron]", "Cu": "8 Au at 2.69 Å and 4 Cu at 2.93 Å [cuboctahedron]", "Au": "4 Cu at 2.69 Å, 4 Ta at 2.87 Å and 4 Au at 2.93 Å [cuboctahedron]"}, "shortest_distances_of_other_pairs_Å": {"Ta–Cu": 3.71}, "lowest_mixture_of_other_formulas": [{"formula": "Cu2Au3", "space_group": "I4/mmm", "share_of_atoms": 0.417, "formation_energy_eV_per_atom": -0.05, "structure_is_from": "Alexandria"}, {"formula": "Ta3Au2", "space_group": "I4/mmm", "share_of_atoms": 0.417, "formation_energy_eV_per_atom": -0.172, "structure_is_by_analogy": true}, {"formula": "CuAu", "space_group": "P4/mmm", "share_of_atoms": 0.167, "formation_energy_eV_per_atom": -0.055, "structure_is_from": "the Materials Project"}], "energy_above_that_mixture_meV_per_atom": 47}, "structure": {"cell": {"a": 2.927, "c": 7.419}, "sites": [["Ta", "1a", 0, 0, 0], ["Cu", "1b", 0, 0, 0.5], ["Au", "2h", 0.5, 0.5, 0.2686]], "relaxed_in": "r²SCAN", "before_relaxation": {"source": "a calculated one from the Alexandria database", "space_group": "P4/mmm", "cell": {"a": 2.967, "c": 7.458}, "sites": [["Ta", "1a", 0, 0, 0], ["Cu", "1b", 0, 0, 0.5], ["Au", "2h", 0.5, 0.5, 0.2661]]}}, "notes_on_the_results": {"notes": ["No lower state came from starting with parallel or opposed spins."]}, "run_times": {"relaxation_and_ground_state": ["The learned potential PET-MAD, first guess at the structure, which DFT may not use (4 atoms): 11 s on 4 vCPUs (AMD EPYC).", "Our DFT code, r²SCAN single point, 10 runs: from 5 s (4 atoms, 486 k-points, light settings) to 22 s (8 atoms, 288 k-points, spin-polarised, light settings) on 4 vCPUs (Intel Xeon), summing to 1.9 min.", "Our DFT code, r²SCAN relaxation (4 atoms, 588 k-points, 7 steps): 14 s on 4 vCPUs (Intel Xeon).", "Our DFT code, r²SCAN relaxation (4 atoms, 3,380 k-points, 6 steps): 8 s on 16 vCPUs (AMD EPYC).", "Our DFT code, r²SCAN single point with band energies (4 atoms, 726 k-points, bands at 288 k-points): 11 s on 4 vCPUs (Intel Xeon).", "Our DFT code, r²SCAN single point with density of states (4 atoms, 2,250 k-points): 17 s on 4 vCPUs (Intel Xeon).", "Our DFT code, r²SCAN+SOC single point with density of states (4 atoms, 2,250 k-points): 26 s on 16 vCPUs (Intel Xeon).", "Together these used 20 vCPU-minutes."]}}